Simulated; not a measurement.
{"formula": "Li4DyTm3S8", "space_group": "R-3m", "property": "orbital make-up of the electronic states", "method": {"name": "r²SCAN, with Löwdin's projections of the states", "program": "our DFT code", "known_error": "In our tests on 61 crystals, our DFT code and VASP agreed within 0.05 eV on a centre and 1 point on a share nine times in ten, but another choice of orbitals often changes a share by 10 to 60% of itself, and typically moves a centre by 0.1 eV, or by 0.3 for an early metal's d and 0.7 for a metal's p."}, "notes": ["Our DFT code projects the states on free atoms' orbitals, made orthogonal by Löwdin's method, and our own script averages over energy, so counts and shares are approximate.", "A shell's centre is the mean energy of the middle 80% of its filled states, over all its element's atoms, and its marks are the means around their 10% and 90% points. Its count includes its share of the bonds, so a formally empty shell has one too.", "Energies are from the valence-band top, and states are counted down to −17 eV. A shell may have gaps between its marks, so its centre is a mean and needn't be a level. Weight in a distant band can pull a mark far out, and the centre too.", "The shares of the highest filled and the lowest empty state are means over any states that are degenerate with them. Those within 0.3 eV can differ, since a flatter band nearby can outweigh that state.", "The rest of the states lies in shells that aren't named, such as most elements' outer s, or in no orbital, as between the atoms. Most metals' empty p shells aren't projected on, so their neighbours' counts and shares take in part of that weight.", "The d shells of Dy and Tm are wide enough to take in part of the neighbours' states, so their weight in the filled states can be too high.", "The remaining notes are on the crystal's structure and ground state.", "Dy and Tm are calculated as trivalent, with their 4f electrons held in the core, so those moments and levels are left out. Their PAW files are pslibrary's, regenerated with an added f projector that was set by agreement with VASP.", "Tm's empty 4f level may really lie below the conduction band, and narrow the gap.", "The gap in r²SCAN is usually too narrow, unless a real 4f level lies inside it."], "structure": {"cell": {"a": 7.72, "c": 18.462}, "sites": [["Li", "3a", 0, 0, 0], ["Li", "9e", 0.5, 0, 0], ["Dy", "3b", 0, 0, 0.5], ["Tm", "9d", 0.5, 0, 0.5], ["S", "6c", 0, 0, 0.2488], ["S", "18h", 0.1651, 0.8349, 0.0841]], "relaxed_in": "r²SCAN", "starting_structure": "a calculated one from the Alexandria database"}, "values": {"filled_shells": {"Dy 5d": {"electrons_per_atom": 1.9, "centre_eV": null, "lower_mark_eV": null, "upper_mark_eV": -1.2}, "Tm 5d": {"electrons_per_atom": 1.8, "centre_eV": null, "lower_mark_eV": null, "upper_mark_eV": -1.2}, "S 3p": {"electrons_per_atom": 4.9, "centre_eV": -1.84, "lower_mark_eV": -3.2, "upper_mark_eV": -0.7}}, "shares_within_0.3_eV_of_the_valence_band_top_percent": {"S 3p": 97, "Tm 5d": 1, "the rest": 2}, "shares_within_0.3_eV_of_the_conduction_band_bottom_percent": {"Tm 5d": 57, "Dy 5d": 22, "S 3p": 10, "the rest": 11}, "shares_of_the_highest_filled_state_percent": {"S 3p": 98, "the rest": 2}, "shares_of_the_lowest_empty_state_percent": {"Tm 5d": 61, "Dy 5d": 20, "S 3p": 9, "the rest": 10}}, "ground_state": {"method": "r²SCAN", "program": "our DFT code", "energy_above_hull_meV_per_atom": 1, "magnetic_order_without_4f_moments": "none"}, "notes_on_the_results": {"notes": ["Part of Dy 5d lies far down, among the s bands, which pull its lower mark down to −11.5 eV, and can pull its centre too, which comes out at −3.33 eV, so neither is given as a value.", "Part of Tm 5d lies far down, among the s bands, which pull its lower mark down to −11.5 eV, and can pull its centre too, which comes out at −3.43 eV, so neither is given as a value."]}, "run_times": {"this_property": ["Our DFT code, r²SCAN single point with density of states (16 atoms, 4×4×4 k-mesh, 9×9×9 k-mesh for the density of states): 27 s on 16 vCPUs (Intel Xeon)."]}}